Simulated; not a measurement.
{"formula": "La2Zn4GaGe3", "space_group": "P-4m2", "property": "Bader charges", "method": {"name": "r²SCAN, with Bader's analysis of the density", "program": "our DFT code", "known_error": "In our tests on over 100 crystals, our DFT code's and VASP's mean charges of an element differed by 0.01 e in the median, and by about 0.3 e at most, in perchlorates, where our DFT code's match a calculation with all the electrons."}, "notes": ["Sites are numbered by element in the order of the structure's list, and are given only where an element's atoms differ by 0.05 e or more.", "A Bader charge is not an oxidation state: in a salt it's usually smaller, and in an alloy it also counts how the atoms share the space.", "Our own script averages the atoms' charges, and gives any maximum of the density on a bond between two like atoms of a non-metal or metalloid to those atoms.", "Electrons between the atoms, as in an electride, count as an atom's unless the density has a maximum there."], "values": {"mean_charges_e": {"La": 1.51, "Zn": -0.01, "Ga": -0.4, "Ge": -0.86}, "charges_of_unlike_sites_e": {"Zn1": 0.1, "Zn2": 0.09, "Zn3": -0.11, "Ge1": -0.69, "Ge2": -0.95}, "mean_basin_volumes_Å3": {"La": 22.8, "Zn": 15.8, "Ga": 19.3, "Ge": 22.8}}, "structure": {"cell": {"a": 4.376, "c": 10.272}, "sites": [["La", "2g", 0, 0.5, 0.2542], ["Zn", "1a", 0, 0, 0], ["Zn", "1b", 0.5, 0.5, 0], ["Zn", "2g", 0, 0.5, 0.627], ["Ga", "1c", 0.5, 0.5, 0.5], ["Ge", "1d", 0, 0, 0.5], ["Ge", "2g", 0, 0.5, 0.8657]], "relaxed_in": "r²SCAN", "starting_structure": "a calculated one from the Alexandria database"}, "ground_state": {"method": "r²SCAN", "program": "our DFT code", "energy_above_hull_meV_per_atom": 15, "magnetic_order": "none"}, "run_times": {"this_property": ["Our DFT code, r²SCAN single point with Bader charges (10 atoms, 432 k-points): 45 s on 4 vCPUs (AMD EPYC)."]}}